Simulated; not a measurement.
{"material": "amorphous Fe₆₈Co₂₂B₁₀", "nominal_atomic_percent": {"B": 10.0, "Co": 22.0, "Fe": 68.0}, "how_its_cells_were_made": "The learned potential PET-OMat-S 1.0 cooled 4 melts of about 100 atoms (starting temperature 2600 to 3000 K) at 73 to 220 K/ps, with its pressure corrected to DFT's, to 45% of their starting temperature, and then to 300 K in a few ps. VASP, in r²SCAN at one k-point, with collinear spin from a ferromagnetic start, then relaxed each glass's atoms and volume at 0 K. So fast a quench leaves more disorder than a real glass has, and the composition may really crystallise or unmix.", "cell": "Number 1 of 4. One cell's values scatter about the glass's.", "atoms_in_the_cell": {"B": 10, "Co": 22, "Fe": 68}, "structure": {"method": "A learned potential's quench, relaxed in r²SCAN by VASP.", "cubic_cell_side_angstrom": 10.391, "positions_angstrom": {"B": [[7.4, 1.03, 6.91], [8.27, 7.68, 0.86], [5.01, 8.08, 9.66], [10.24, 9.56, 1.8], [4.03, 6.7, 2.66], [0.37, 7.48, 5.22], [0.89, 1.98, 9.35], [7.99, 6.02, 5.98], [9.45, 4.43, 2.72], [4.09, 0.43, 7.99]], "Co": [[1.75, 7.84, 6.7], [9.91, 10.29, 3.84], [3.88, 8.7, 3.32], [6.26, 2.56, 10.24], [7.53, 3.79, 3.38], [7.06, 0.76, 8.98], [9.53, 1.07, 1.82], [8.65, 2.48, 7.67], [0.58, 6.39, 8.59], [2.45, 0.68, 9.01], [4.01, 4.05, 6.92], [6.21, 1.14, 5.15], [6.62, 4.66, 1.07], [0.12, 3.22, 6.1], [7.01, 5.78, 4.24], [2.36, 7.34, 1.66], [5.04, 6.6, 8.34], [6.53, 7.61, 6.2], [2.63, 2.9, 5.26], [9.64, 2.63, 3.72], [2.05, 2.74, 7.62], [1.46, 1.62, 2.64]], "Fe": [[6.73, 8.98, 0.35], [0.3, 1.09, 7.63], [9.37, 4.97, 7.3], [7.89, 3.72, 5.7], [6.71, 6.61, 10.26], [7.73, 1.1, 3.42], [9.06, 1.32, 5.65], [1.09, 1.24, 5.07], [5.87, 5.18, 6.25], [8.52, 6.37, 2.41], [10.34, 9.49, 6.09], [0.41, 3.43, 1.4], [5.52, 4.51, 9.04], [3.53, 4.95, 4.63], [5.47, 10.3, 2.26], [8.87, 7.48, 9.22], [8.81, 10.01, 7.94], [7.33, 6.0, 7.97], [4.14, 1.64, 6.38], [1.52, 5.45, 0.18], [3.73, 0.68, 4.16], [5.74, 10.18, 7.08], [0.35, 3.9, 8.9], [8.53, 7.72, 4.55], [4.23, 2.36, 8.92], [4.04, 8.85, 5.66], [5.3, 3.22, 4.77], [4.41, 6.06, 0.53], [9.02, 9.66, 10.39], [4.98, 10.32, 9.79], [3.87, 8.78, 8.01], [4.34, 3.67, 0.76], [9.34, 5.41, 0.3], [0.77, 8.96, 8.59], [6.18, 9.21, 4.23], [8.32, 3.05, 1.37], [2.67, 9.24, 10.34], [9.42, 7.39, 6.87], [2.35, 10.32, 6.75], [6.27, 2.78, 7.4], [2.75, 7.15, 9.33], [2.96, 4.77, 8.81], [1.8, 9.27, 4.61], [6.76, 8.5, 8.38], [2.76, 5.01, 2.18], [3.67, 6.53, 6.55], [1.43, 5.26, 6.4], [5.2, 4.91, 2.85], [6.28, 7.36, 2.31], [5.01, 6.93, 4.5], [0.8, 0.43, 0.3], [1.93, 9.64, 2.25], [4.47, 8.38, 1.16], [0.33, 7.84, 0.57], [0.49, 5.87, 2.35], [1.18, 4.07, 3.89], [7.82, 9.6, 5.84], [0.12, 8.03, 3.2], [7.28, 0.82, 0.99], [7.95, 4.01, 9.25], [2.25, 6.9, 4.22], [5.81, 2.39, 2.38], [2.26, 2.86, 0.06], [9.23, 1.82, 9.84], [3.58, 1.08, 1.15], [8.18, 9.15, 2.43], [3.41, 2.89, 2.97], [9.72, 5.52, 4.7]]}}, "density": {"method": "The volume that VASP's r²SCAN gave after the learned potential's quench.", "known_error": "Against 31 measured amorphous metals it was 3% high on average, and its root-mean-square error in a change was 9%.", "g_per_cm3": 7.7}}